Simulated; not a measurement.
{"formula": "YScTeSe", "space_group": "R3m", "property": "optical response and colour of a metal", "method": {"name": "r²SCAN", "program": "dft", "known_error": "In our tests on 21 metals, its reflectance near 633 nm missed the measured one by 4 percentage points in the median, but by 19 to 28 in copper, TiN and AuAl₂, and in an earlier test by 38 in VN."}, "notes": ["The spectrum is that of independent particles, without local fields or spin–orbit coupling. The free electrons' damping isn't calculated, but taken as 0.1 eV. The transitions between bands are smeared by 0.1 eV, and their lifetimes, which would smooth peaks and dips, are left out.", "A reflectance is a flat surface's at normal incidence, and the colour is that of its mirror reflection in daylight. They and ε are means over polarisations. The film is free-standing and has that mean ε, and the sunlight is AM1.5G. The sphere is far smaller than the wavelength, and a value for a range is a mean over photon energy. The dip is the lowest clear local minimum from 390 to 750 nm, and its place is only rough."], "caution": "Some of these results are doubtful; see the notes after them.", "values": {"unscreened_plasma_energy_of_free_electrons_eV": null, "polarisation_of_plasmon_and_onset": "none, as they are those of the mean ε", "lowest_plasmon_eV": null, "interband_onset_eV": null, "reflectance_percent": {"450 nm": 23, "550 nm": 32, "633 nm": 48, "650 nm": 53}, "permittivity_at_633_nm": {"ε1": -3.4, "ε2": 7.6}, "dip_in_reflectance": {"wavelength_nm": 440, "reflectance_percent": 23}, "interband_ε2": {"0.5 eV": 76, "0.75 eV": 47, "1 eV": 27, "1.25 eV": 19, "1.5 eV": 18, "2 eV": 7.0, "3 eV": 5.7, "5 eV": 7.3}, "plasmonic_quality_−ε1/ε2_at_633_nm": 0.45, "colour_CIELAB": {"L*": 64, "a*": 8, "b*": 13, "C*": 16}, "sunlight_absorbed_by_an_opaque_piece_percent": 52, "daylight_through_a_10_nm_film_percent": 55, "width_of_hyperbolic_range_eV": 0.0, "absorption_of_a_small_sphere_in_water_um2_per_um3": {"400 to 700 nm": 23, "700 to 1350 nm": 7.6}, "mean_interband_ε2_from_800_to_2500_nm": 34}, "structure": {"cell": {"a": 3.999, "c": 21.386}, "sites": [["Y", "3a", 0, 0, 0], ["Sc", "3a", 0, 0, 0.1879], ["Te", "3a", 0, 0, 0.4298], ["Se", "3a", 0, 0, 0.5913]], "relaxed_in": "r²SCAN", "starting_structure": "a calculated one from the Alexandria database"}, "ground_state": {"method": "r²SCAN", "program": "dft", "energy_above_hull_meV_per_atom": 60, "magnetic_order": "none"}, "notes_on_the_results": {"notes": ["In this method it is a semimetal, whose few free carriers depend on how the Fermi level is smeared. Their plasma energy comes out about 1.0 eV (1.1 across c and 0.8 along c), which is too rough to count as a value, and the plasmon gets none either.", "Up to 8 eV, the mean ε₂ of the transitions between bands has local peaks of 74 at 0.6 eV, 8.8 at 3.6 eV and 8.1 at 6.3 eV. It is already over 1 at 0.3 eV, the lowest energy that is looked at, so no onset is given.", "At 633 nm, by axis, ε is −2.0 + 5.2i across c and −6.2 + 12i along c. Depending on the polarisation, it reflects 42% across c and 58% along c, a contrast of 16 points.", "Between 0.5 and 5 eV, a small sphere of it in water absorbs with its most prominent peak at 1.96 eV, where its cross-section for each volume is 30 μm² per μm³ and ε is −2.0 + 5.1i for the polarisation that absorbs most. By 5 eV that cross-section has risen further, to 40. The sphere's plasmon needs ε₁ near −3.5 and a small ε₂.", "From 0.66 eV to 1.64 eV, ε₁ is negative for one polarisation and positive for another, and that is the widest of several such stretches. But to count as hyperbolic it has to be larger in size than ε₂ in both, and no such range is 0.05 eV wide. Within that stretch it comes nearest at 0.95 eV, where ε is −11 + 30i across c and 9.8 + 28i along c."]}, "run_times": {"this_property": ["r²SCAN single point with independent-particle optics (4 atoms, 722 k-points, 361-point k-mesh for the optics, 67 bands, k·p interpolation between the k-points): 42 s on 4 vCPUs (AMD EPYC)."]}}